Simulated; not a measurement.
{"formula": "La8Y2Mg", "space_group": "C2/m", "property": "orbital make-up of the electronic states", "method": {"name": "r²SCAN, with Löwdin's projections of the states", "program": "our DFT code", "known_error": "In our tests on 61 crystals, our DFT code and VASP agreed within 0.05 eV on a centre and 1 point on a share nine times in ten, but another choice of orbitals often changes a share by 10 to 60% of itself, and typically moves a centre by 0.1 eV, or by 0.3 for an early metal's d and 0.7 for a metal's p."}, "notes": ["Our DFT code projects the states on free atoms' orbitals, made orthogonal by Löwdin's method, and our own script averages over energy, so counts and shares are approximate.", "A shell's centre is the mean energy of the middle 80% of its filled states, over all its element's atoms, and its marks are the means around their 10% and 90% points. Its count includes its share of the bonds, so a formally empty shell has one too.", "Energies are from the Fermi level, and states are counted down to −12 eV, or −17 for La 5d and Y 4d. A shell may have gaps between its marks, so its centre is a mean and needn't be a level. Weight in a distant band can pull a mark far out, and the centre too.", "Densities of states are of both spins, and are converged to about 5%, except beside narrow peaks and in dips. Those at the Fermi level are averaged over about 0.1 eV, so beside a steep edge they take in its tail.", "The rest of the states lies in shells that aren't named, such as most elements' outer s, or in no orbital, as between the atoms. Most metals' empty p shells aren't projected on, so their neighbours' counts and shares take in part of that weight.", "The d shells of La and Y are wide enough to take in part of the neighbours' states, so their weight in the filled states and at the Fermi level can be too high.", "The f shell of La is empty in the free atom, so its count is mixed in from other states, and its weight in the filled states and at the Fermi level depends much on the projection."], "structure": {"cell": {"a": 17.324, "b": 5.836, "c": 9.207, "beta": 121.44}, "sites": [["La", "4i", 0.0835, 0, 0.4369], ["La", "4i", 0.1806, 0, 0.9382], ["La", "4i", 0.3701, 0, 0.8346], ["La", "4i", 0.4325, 0, 0.2798], ["Y", "4i", 0.2677, 0, 0.3944], ["Mg", "2a", 0, 0, 0]], "relaxed_in": "r²SCAN", "starting_structure": "a calculated one from the Alexandria database"}, "values": {"filled_shells": {"La 5d": {"electrons_per_atom": 2.4, "centre_eV": -0.9, "lower_mark_eV": -1.8, "upper_mark_eV": -0.2}, "La 4f": {"electrons_per_atom": 0.1, "centre_eV": -0.53, "lower_mark_eV": -1.3, "upper_mark_eV": -0.1}, "Y 4d": {"electrons_per_atom": 1.8, "centre_eV": -0.83, "lower_mark_eV": -1.6, "upper_mark_eV": -0.2}}, "states_at_the_fermi_level_per_eV_per_atom": 1.34, "mean_states_per_eV_per_atom_in_ranges_from_the_fermi_level": {"−1.5 to 0 eV": 1.42, "−0.3 to 0 eV": 1.45, "0 to 0.3 eV": 1.43, "0 to 1.5 eV": 1.74}, "shares_at_the_fermi_level_percent": {"La 5d": 64, "Y 4d": 17, "La 4f": 7, "the rest": 12}, "states_at_the_fermi_level_per_eV_per_atom_of_its_element": {"La 5d": 1.19, "La 4f": 0.13, "Y 4d": 1.24}}, "ground_state": {"method": "r²SCAN", "program": "our DFT code", "energy_above_hull_meV_per_atom": 70, "magnetic_order": "none", "kind_of_order_is_decided_in_this_method": false}, "notes_on_the_results": {"notes": ["Within 1.5 eV of the Fermi level the density of states, per eV and atom and averaged over about 0.1 eV, is highest (2.04) at +1.05 eV. Within 1.5 eV of the Fermi level it is lowest (1.26) at the lower end of that range."]}, "run_times": {"this_property": ["Our DFT code, r²SCAN single point with density of states (11 atoms, 245 k-points, 1,296-point k-mesh for the density of states): 3.0 min on 16 vCPUs (Intel Xeon)."]}}